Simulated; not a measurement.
{"formula": "K2BeSnCl6", "space_group": "R3", "property": "band gap", "method": {"name": "HSE06, without phonons or spin–orbit coupling, but for the values that name the coupling", "program": "dft"}, "notes": ["HSE06's band edges were sought on its k-mesh, at points where the ground state's bands lie at or near their edges, and where its own levels pointed to a narrower gap. So a place that symmetry doesn't fix is usually taken from those bands, and is only rough.", "The change that spin–orbit coupling makes to the gap is from HSE06 made self-consistent with it.", "Coordinates of k are in the reciprocal axes of the conventional cell."], "values": {"band_gap_eV": 5.01, "gap_type": "indirect", "valence_top_at": "near k = (0.14, 0.14, 1.5)", "conduction_bottom_at": "zone-boundary point k = (0.5, 0, 0.5)", "least_direct_gap_eV": 5.1, "least_direct_gap_at": "zone-boundary point k = (0.5, 0, 0.5)", "band_gap_with_spin_orbit_eV": 4.95, "least_direct_gap_with_spin_orbit_eV": 5.04}, "structure": {"cell": {"a": 7.195, "c": 20.635}, "sites": [["K", "3a", 0, 0, 0], ["K", "3a", 0, 0, 0.5001], ["Be", "3a", 0, 0, 0.2481], ["Sn", "3a", 0, 0, 0.8032], ["Cl", "9b", 0.0541, 0.6995, 0.4049], ["Cl", "9b", 0.065, 0.3999, 0.9131]], "relaxed_in": "r²SCAN+rVV10", "starting_structure": "a calculated one from the Alexandria database"}, "ground_state": {"method": "r²SCAN+rVV10", "program": "dft", "energy_above_hull_meV_per_atom": 84, "band_gap_eV": 4.42, "band_gap_with_spin_orbit_eV": 4.36, "magnetic_order": "none"}, "notes_on_the_results": {"on_the_method": {"known_error": "In our tests on ten ionic halides to which it gave 4 to 6 eV, HSE06 was 1.1 to 2.6 eV narrower than the measured band gap."}}, "run_times": {"this_property": ["HSE06 single point with band energies, 2 runs (10 atoms): 16 s (16 k-points, bands at 2 k-points) and 30 s (25 k-points, bands at 4 k-points) on 16 vCPUs (Intel Xeon).", "HSE06+SOC single point with band energies (10 atoms, 16 k-points, bands at 2 k-points): 2.8 min on 16 vCPUs (Intel Xeon).", "Together these used 57 vCPU-minutes."]}}